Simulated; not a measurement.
{"title": "Co-reactant's ligand exchange, on hydroxylated α-Al₂O₃(0001), with 15.3 bridging OH per nm²: first SiHCl₃ binds at O–H and loses Cl as HCl; and in this step H₂O replaces the grafted group's Cl with OH, releasing HCl", "sort": "co-reactant's ligand exchange", "process": "Steps of this sort occur in a co-reactant's half-cycle of atomic layer deposition. These molecules and this surface are one of many combinations that were calculated for comparison, and need not be a working process.", "equation": "O–SiHCl₂* + H₂O → O–SiHCl(OH)* + HCl", "notation": "A star marks what is bound to the surface. The atoms before a grafted atom count the surface's hydrogens that its ligands have taken, and it may be bonded to more.", "surface": "hydroxylated α-Al₂O₃(0001), with 15.3 bridging OH per nm², carrying the product of O–H* + SiHCl₃ → O–SiHCl₂* + HCl. Its Si atom is bonded to one O of the face's own", "molecules": ["SiHCl₃, trichlorosilane (TCS)", "H₂O, water", "HCl, hydrogen chloride"], "series": [{"series": "on several surfaces: first SiHCl₃ binds at X–H and loses Cl as HCl; and in this step H₂O replaces the grafted group's Cl with OH, releasing HCl", "what_changes": "the surface", "here": "hydroxylated α-Al₂O₃(0001), with 15.3 bridging OH per nm²"}, {"series": "on hydroxylated α-Al₂O₃(0001), with 15.3 bridging OH per nm²: first SiHL₃ binds at O–H and loses L as HL; and in this step H₂O replaces the grafted group's L with OH, releasing HL", "what_changes": "the ligand L", "here": "Cl"}, {"series": "on hydroxylated α-Al₂O₃(0001), with 15.3 bridging OH per nm²: first a precursor of Si binds at O–H and loses Cl as HCl; and in this step H₂O replaces the grafted group's Cl with OH, releasing HCl", "what_changes": "the rest of the precursor", "here": "SiHCl₃"}], "method": {"slab": "The slab was cut from the bulk crystal, with 4 Al–O₃–Al layers, of which the lowest is held. Each outer Al was replaced by three H. Its back is bare and relaxed. The cell has r²SCAN+rVV10's own lattice constants. For this record DFT relaxed all but the 35 held atoms of the slab's 157 (Al₄₉SiH₂₁O₈₄Cl₂), in a periodic cell of 12.58 by 12.58 Å at 120° (1.37 nm²) that is 22.5 Å high. Any DFT that went into making the slab beforehand, as for its lattice constants, was done in our DFT code, another plane-wave PAW code.", "dft": "Plane-wave PAW DFT in VASP 6.6.1, with a cutoff of 500 eV, the Γ point alone, Gaussian smearing of 0.01 eV and a dipole correction. Each gas is one molecule in a box, at the same cutoff. The PAW datasets are VASP's Al, Cl_h, H_GW, O_GW_new and Si, whose projectors are applied in real space on slabs. Structures were converged on r²SCAN+rVV10's own forces, to 0.03 eV/Å unless a doubt says otherwise, by our optimiser, in which a learned potential only chooses the next point. Each energy is then a single point from a fresh start, with its total moment held at a whole number. Where a closed shell on a slab had orbitals that polarise easily, or a narrow gap, a start with opposed moments was tried too, and a triplet if that won, if the gap was narrow or, in r²SCAN+rVV10, if one atom had filled and empty levels close together. A molecule with a small gap was tried at other total moments. Other methods began from r²SCAN+rVV10's moments, and on a slab kept an open shell's total. The lowest state is given, and that search can miss a lower one. The values in HSE06-D3(BJ), rev-vdW-DF2 and RPBE are such single points on r²SCAN+rVV10's structures, and not those methods' own minima or saddles. RPBE has no dispersion term, so can put a state that dispersion binds, as it does a large adsorbed molecule, far too high. Short launches in RPBE start each run, seed its spins, and print the charges of r²SCAN+rVV10's orbitals, which they then hold still. Their energies and forces, of which VASP can warn, aren't used.", "search": "Paths were searched with the potential PET-MAD (PET-MAD-S 1.6, learned from r²SCAN without spin), with D3(BJ) added. From 6 choices of reacting atoms it relaxed 275 poses with the bonds half made, tried to climb from 35 of them to saddles, and drove the bonds from 20 other starts, and found 10 paths, repeats included. The choices were of these sorts: at the grafted Si, with the molecule's hydrogen going straight to the Cl; at the grafted Si, with the molecule's proton passed on by an OH bonded to two Al. A second learned potential made 170 further searches for saddles and relaxed 200 poses of the adsorbed gas. The path that is given began as the second potential's proposal. 5 of the lowest paths were then tried in DFT. The record gives one that runs downhill from the gas if there is one, and otherwise the lowest, preferring those without side reactions. Each saddle has a negative curvature in DFT, and was followed down on both sides. A lower path, or another reaction altogether, may exist. Any barrier between the gas and the path's start wasn't searched for in DFT.", "zero_point_terms": "They are harmonic, from the vibrations of 8 atoms at and around the reacting bonds, with all the others held. Each is for r²SCAN+rVV10's own states, and needn't suit a method whose value is between others. DFT's are from central differences of 0.03 Å, which soften the turning of an X–H, so that a free H₂'s or HF's reads up to about 200i cm⁻¹. "}, "known_errors": ["This sort of step missed our check against measurements. Against 4 measured apparent activation energies, of silanes with silica's OH and of water with Al–CH₃, with zero-point terms added, r²SCAN+rVV10 was off by 0.27 eV on average (31% of their mean size), and too low in 2. On the same structures the error was 0.26 eV (30%) in HSE06-D3(BJ), 0.28 eV (33%) in rev-vdW-DF2, 0.48 eV (56%) in RPBE. Of 5 differences over 0.3 eV between those cases, r²SCAN+rVV10 had the right sign in 3, and was off by 0.45 eV (55%) on average. One reference was measured in supercritical CO₂, and one is our slope through two measured rates. No barrier of a metal precursor, or on a nitride, was checked. As a rough test of energies, one molecule's ligand exchanges in r²SCAN+rVV10 released this share of a whole cycle's measured heat, which includes the film's condensation: 72% for Al₂O₃. These checks, and any counts of repeated searches, are from calculations in our DFT code, another code. On our DFT code's structures for 81 cases, VASP's barriers and energies differed from that code's by a mean 0.016 eV in r²SCAN+rVV10 (1.4% of their mean size), by 0.009 eV or less in HSE06-D3(BJ) and RPBE (under 1%), and by 0.031 eV in rev-vdW-DF2 (3%). In the 38 quickest of 64 cases that were repeated whole, r²SCAN+rVV10's values differed by a median 0.013 eV (1%). But three of those searches ended with another path or site, and had values up to fourfold, or 1.5 eV, apart.", "In 97 random steps of this kind, searched with one potential, a second search with twice the tries found a path more than 0.1 eV lower, or one with no barrier, in 16, where barriers averaged 0.9 eV. Three slower ones hadn't ended, and neither search can find a mechanism that wasn't among its routes.", "In our DFT code, a finer k-mesh moved barriers and reaction energies by under 0.01 eV on average (under 1%), and by 0.17 eV at most.", "Energies are electronic ones, extrapolated to no smearing, with no zero-point, thermal or entropy terms and no spin–orbit coupling. They hold for this slab and coverage, and the slab's size wasn't varied for this case."], "reacting_bonds": {"site_and_mechanism": "at the grafted Si, with the molecule's hydrogen going straight to the Cl", "bonds_to_form": ["H159–Cl157", "Si154–O158"], "bonds_to_break": ["O158–H159", "Si154–Cl157"]}, "outcome": "Three saddles were found on the path. The path's largest rise is from intermediate 3 to the products apart.", "values": [{"quantity": "barrier", "definition": "The energy of saddle 1 less that of the adsorbed complex. It's the path's largest rise from a minimum to a later saddle. The path itself starts 0.19 eV above the latter, and no barrier between those two was calculated.", "eV": {"r²SCAN+rVV10": 0.54, "HSE06-D3(BJ)": 0.46, "rev-vdW-DF2": 0.51, "RPBE": 0.61}, "agreement": "The slab's 3 methods with dispersion span 0.08 eV, or 15% of r²SCAN+rVV10's value.", "zero_point_term_to_add_eV": {"r²SCAN+rVV10": 0.0}}, {"quantity": "saddle's energy from the gas", "definition": "The energy of saddle 1 less that of the reactants apart. It's negative where the saddle lies below the gas's level.", "eV": {"r²SCAN+rVV10": -0.16, "HSE06-D3(BJ)": -0.19, "rev-vdW-DF2": -0.14, "RPBE": 0.38}, "agreement": "The slab's 3 methods with dispersion agree on the sign, and span 0.05 eV, or 31% of r²SCAN+rVV10's value. RPBE, without dispersion, has the opposite sign to r²SCAN+rVV10.", "zero_point_term_to_add_eV": {"r²SCAN+rVV10": 0.09}}, {"quantity": "reverse barrier, out of an earlier well", "definition": "The energy of saddle 1 less that of intermediate 3. It's the largest such rise on the way back from the path's end. Intermediate 3 comes before the step's own change is complete, and from the path's end back to it the largest rise is only 0.04 eV in r²SCAN+rVV10.", "eV": {"r²SCAN+rVV10": 0.6, "HSE06-D3(BJ)": 0.56, "rev-vdW-DF2": 0.54, "RPBE": 0.43}, "agreement": "The slab's 3 methods with dispersion span 0.06 eV, or 10% of r²SCAN+rVV10's value.", "zero_point_term_to_add_eV": {"r²SCAN+rVV10": -0.02}}, {"quantity": "largest rise", "definition": "Each method's own largest rise from one state to a later one, between the reactants and the products, among the states that it calculated. In r²SCAN+rVV10 it's from intermediate 3 to the products apart.", "eV": {"r²SCAN+rVV10": 0.59, "HSE06-D3(BJ)": 0.68, "rev-vdW-DF2": 0.57, "RPBE": 0.61}, "agreement": "The slab's 3 methods with dispersion span 0.11 eV, or 19% of r²SCAN+rVV10's value.", "zero_point_term_to_add_eV": {"r²SCAN+rVV10": -0.13}}, {"quantity": "adsorption energy", "definition": "The energy of the adsorbed complex less that of the reactants apart. It's negative where the gas binds, before it reacts. Only places near the reacting sites were searched.", "eV": {"r²SCAN+rVV10": -0.7, "HSE06-D3(BJ)": -0.65, "rev-vdW-DF2": -0.65, "RPBE": -0.24}, "agreement": "The slab's 3 methods with dispersion agree on the sign, and span 0.05 eV, or 7% of r²SCAN+rVV10's value. RPBE, without dispersion, has the same sign as r²SCAN+rVV10.", "zero_point_term_to_add_eV": {"r²SCAN+rVV10": 0.09}}, {"quantity": "reaction energy", "definition": "The energy of the products apart less that of the reactants apart. It's negative where the step releases energy. The surface after was relaxed from this path's end, and may not be in its lowest form.", "eV": {"r²SCAN+rVV10": -0.17, "HSE06-D3(BJ)": -0.07, "rev-vdW-DF2": -0.1, "RPBE": -0.05}, "agreement": "The slab's 3 methods with dispersion agree on the sign, and span 0.10 eV, or 59% of r²SCAN+rVV10's value. RPBE, without dispersion, has the same sign as r²SCAN+rVV10.", "zero_point_term_to_add_eV": {"r²SCAN+rVV10": -0.02}}, {"quantity": "reaction energy to the lowest product found", "definition": "The same equation's energy, to the lowest product of a separate search over sites and conformers, which a learned potential proposed and DFT relaxed. No path to that product was calculated. This case's series take this value. Its route or site, before it relaxed: with the Si set on three O of the face's, in a search over the places beside its anchor. In it O122 is bonded to H159, Al108 and Al101; Si154 is bonded to H155, O114, O158 and Cl156; O158 is bonded to H160 and Si154; H159 is bonded to O122.", "eV": {"r²SCAN+rVV10": -0.3, "HSE06-D3(BJ)": -0.21, "rev-vdW-DF2": -0.25, "RPBE": -0.17}, "agreement": "The slab's 3 methods with dispersion agree on the sign, and span 0.09 eV, or 30% of r²SCAN+rVV10's value. RPBE, without dispersion, has the same sign as r²SCAN+rVV10."}, {"quantity": "reaction energy before anything leaves", "definition": "The energy of the path's end less that of the reactants apart.", "eV": {"r²SCAN+rVV10": -0.39, "HSE06-D3(BJ)": -0.31, "rev-vdW-DF2": -0.32, "RPBE": -0.01}, "agreement": "The slab's 3 methods with dispersion agree on the sign, and span 0.08 eV, or 21% of r²SCAN+rVV10's value.", "zero_point_term_to_add_eV": {"r²SCAN+rVV10": 0.01}}, {"quantity": "desorption energy of what leaves", "definition": "The energy of the products apart less that of the path's end. It includes the surface's relaxation afterwards, and no barrier to it was searched for.", "eV": {"r²SCAN+rVV10": 0.23, "HSE06-D3(BJ)": 0.25, "rev-vdW-DF2": 0.22, "RPBE": -0.04}, "agreement": "The slab's 3 methods with dispersion agree on the sign, and span 0.03 eV, or 13% of r²SCAN+rVV10's value. RPBE, without dispersion, has the opposite sign to r²SCAN+rVV10.", "zero_point_term_to_add_eV": {"r²SCAN+rVV10": -0.03}}], "rate_constants": {"about": "log₁₀ of rates in s⁻¹ over one saddle at one site, by harmonic transition-state theory. Each takes its method's energies, and r²SCAN+rVV10's quantum vibrations of the atoms that the zero-point terms cover, with those under 50 cm⁻¹ raised to that. The spread is that of the methods with dispersion. It isn't the whole error, since tunnelling, other paths, anharmonic motion and the other atoms' entropy are left out. None is given where a barrier is too low for the theory, or from a molecule that the method binds by under 3kT. They haven't been checked against measurements, and aren't rates of growth or etching.", "tables": [{"of": "From the gas over saddle 1. It's for a free site and an ideal gas at 1 Torr, and holds while adsorbed molecules mostly desorb again. None is given where they would mostly fill the site. ", "rates": [{"celsius": 100, "log10_per_second": {"r²SCAN+rVV10": 2.9, "HSE06-D3(BJ)": 3.2, "rev-vdW-DF2": 2.7, "RPBE": -4.3}, "spread_in_decades": 0.5}, {"celsius": 200, "log10_per_second": {"r²SCAN+rVV10": 2.6, "HSE06-D3(BJ)": 2.9, "rev-vdW-DF2": 2.4, "RPBE": -3.1}, "spread_in_decades": 0.5}, {"celsius": 300, "log10_per_second": {"r²SCAN+rVV10": 2.5, "HSE06-D3(BJ)": 2.7, "rev-vdW-DF2": 2.3, "RPBE": -2.2}, "spread_in_decades": 0.4}, {"celsius": 400, "log10_per_second": {"r²SCAN+rVV10": 2.4, "HSE06-D3(BJ)": 2.6, "rev-vdW-DF2": 2.3, "RPBE": -1.6}, "spread_in_decades": 0.3}]}, {"of": "From the adsorbed complex over saddle 1. The molecule can desorb instead, so this doesn't rank gases by how readily they react. ", "rates": [{"celsius": 100, "log10_per_second": {"r²SCAN+rVV10": 4.6, "HSE06-D3(BJ)": 5.7, "rev-vdW-DF2": 5.0, "RPBE": 3.6}, "spread_in_decades": 1.1}, {"celsius": 200, "log10_per_second": {"r²SCAN+rVV10": 6.1, "HSE06-D3(BJ)": 7.0, "rev-vdW-DF2": 6.5, "RPBE": 5.4}, "spread_in_decades": 0.9}, {"celsius": 300, "log10_per_second": {"r²SCAN+rVV10": 7.1, "HSE06-D3(BJ)": 7.8, "rev-vdW-DF2": 7.4, "RPBE": null}, "spread_in_decades": 0.7}, {"celsius": 400, "log10_per_second": {"r²SCAN+rVV10": 7.8, "HSE06-D3(BJ)": 8.4, "rev-vdW-DF2": 8.1, "RPBE": null}, "spread_in_decades": 0.6}]}, {"of": "Backwards from intermediate 3 over saddle 1.", "rates": [{"celsius": 100, "log10_per_second": {"r²SCAN+rVV10": 5.1, "HSE06-D3(BJ)": 5.7, "rev-vdW-DF2": 5.9, "RPBE": null}, "spread_in_decades": 0.8}, {"celsius": 200, "log10_per_second": {"r²SCAN+rVV10": 6.9, "HSE06-D3(BJ)": 7.3, "rev-vdW-DF2": 7.5, "RPBE": null}, "spread_in_decades": 0.6}, {"celsius": 300, "log10_per_second": {"r²SCAN+rVV10": 8.0, "HSE06-D3(BJ)": 8.4, "rev-vdW-DF2": 8.6, "RPBE": null}, "spread_in_decades": 0.6}, {"celsius": 400, "log10_per_second": {"r²SCAN+rVV10": 8.8, "HSE06-D3(BJ)": 9.1, "rev-vdW-DF2": 9.3, "RPBE": null}, "spread_in_decades": 0.5}]}]}, "notes": ["Where two minima follow each other on the path, the saddle between them wasn't located. They can differ in conformation or in bonding.", "HSE06-D3(BJ)'s exact exchange is on VASP's coarser grid (PRECFOCK = Fast). "], "states": {"about": "All of these are r²SCAN+rVV10's, unless a key names another method. An atom's number is its place in the cell, and a bonded neighbour is any atom within about 1.3 times the sum of the covalent radii, which at a saddle can be a mere contact. Energies count from the surface before the step, with any arriving gas far away. An imaginary wavenumber is from DFT's curvature along a direction that the optimiser's model gave, so its size is roughly a lower limit. Stiff vibrations are the harmonic ones above 1300 cm⁻¹, of the atoms around the reacting bonds alone. A slab's gap and edges are those of the whole thin slab at its k-points, surface states and underside included, so they aren't the material's own. Where a molecule has no bound empty level, its LUMO is a state of its box. The dipole is the whole cell's, and is positive where its positive end is on top. Bader's charges are from VASP's smooth valence density, in basins that critic2 found, and in tests lay up to 0.23 e from those of our DFT code (about 6% of Si's, and 10% of H's). ", "in_order": [{"state": "the surface before the step", "is": "a minimum", "lengths_Å": {"Si154–Cl157": 2.08}, "stiff_vibrations_per_cm": [2349], "bonded_neighbours_Å": {"Si154": "H155 1.46, O114 1.61, Cl157 2.08, Cl156 2.08", "Cl157": "Si154 2.08"}, "bader_charges_e": {"Si154": 2.91, "Cl157": -0.76}, "gap_eV": {"r²SCAN+rVV10": 5.34, "HSE06-D3(BJ)": 6.11}, "band_edges_from_the_vacuum_eV": {"r²SCAN+rVV10": {"highest_filled": -6.31, "lowest_empty": -0.97}, "HSE06-D3(BJ)": {"highest_filled": -7.08, "lowest_empty": -0.97}}, "dipole_e_Å": 0.28}, {"state": "the arriving gas", "is": "a molecule of H₂O", "lengths_Å": {"O158–H159": 0.96}, "stiff_vibrations_per_cm": [1629, 3778, 3882], "bonded_neighbours_Å": {"O158": "H159 0.96, H160 0.96", "H159": "O158 0.96"}, "bader_charges_e": {"O158": -1.25, "H159": 0.62}, "homo_lumo_gap_eV": {"r²SCAN+rVV10": 7.19, "HSE06-D3(BJ)": 7.95}}, {"state": "the adsorbed complex", "is": "a minimum off the path, the lowest that was found with the gas whole, which may lie at another site", "energy_eV": -0.7, "lengths_Å": {"O158–H159": 0.99, "H159–O133": 1.71, "O158–H146": 1.95}, "stiff_vibrations_per_cm": [1630, 2341, 3263, 3830], "bonded_neighbours_Å": {"O133": "H149 0.98, Al107 1.83, Al105 1.95", "H146": "O126 0.97", "O158": "H160 0.96, H159 0.99", "H159": "O158 0.99"}, "bader_charges_e": {"O133": -1.5, "H146": 0.67, "O158": -1.32, "H159": 0.66, "sum over the atoms from the gas": -0.02}, "gap_eV": {"r²SCAN+rVV10": 5.36, "HSE06-D3(BJ)": 6.11}, "dipole_e_Å": 0.31}, {"state": "the path's start", "is": "a minimum", "energy_eV": -0.52, "lengths_Å": {"H159–Cl157": 2.22, "Si154–O158": 4.57, "O158–H159": 0.98, "Si154–Cl157": 2.2}, "other_bonds_since_the_reactants": "O121–Si154 and O128–Si154 formed"}, {"state": "saddle 1", "is": "a saddle", "energy_eV": -0.16, "lengths_Å": {"H159–Cl157": 2.13, "Si154–O158": 4.8, "O158–H159": 0.99, "Si154–Cl157": 3.04}, "angles_deg": {"O158–H159–Cl157": 176, "Si154–Cl157–H159": 101, "H159–O158–Si154": 36, "Cl157–Si154–O158": 39}, "stiff_vibrations_per_cm": [1641, 2319, 3275, 3821], "bonded_neighbours_Å": {"Si154": "H155 1.46, O114 1.63, O128 1.77, O121 2.17, Cl156 2.11", "Cl157": "none", "O158": "H160 0.96, H159 0.99", "H159": "O158 0.99"}, "bader_charges_e": {"Si154": 2.97, "Cl157": -0.76, "O158": -1.31, "H159": 0.66}, "gap_eV": {"r²SCAN+rVV10": 5.08, "HSE06-D3(BJ)": 5.67}, "dipole_e_Å": -0.13, "other_bonds_since_the_reactants": "O121–Si154 and O128–Si154 formed, and Al100–O128 parted"}, {"state": "intermediate 1", "is": "a minimum", "energy_eV": -0.18, "lengths_Å": {"H159–Cl157": 2.08, "Si154–O158": 5.0, "O158–H159": 0.99, "Si154–Cl157": 3.69}, "other_bonds_since_the_reactants": "O121–Si154 and O128–Si154 formed, and Al100–O128 parted"}, {"state": "intermediate 2", "is": "a minimum", "energy_eV": -0.54, "lengths_Å": {"H159–Cl157": 2.13, "Si154–O158": 5.06, "O158–H159": 0.99, "Si154–Cl157": 5.1}, "other_bonds_since_the_reactants": "O121–Si154 and O128–Si154 formed, and Al100–O128 parted"}, {"state": "saddle 2", "is": "a saddle", "energy_eV": -0.19, "lengths_Å": {"H159–Cl157": 2.06, "Si154–O158": 2.87, "O158–H159": 0.99, "Si154–Cl157": 5.37}, "angles_deg": {"O158–H159–Cl157": 163, "Si154–Cl157–H159": 27, "H159–O158–Si154": 136, "Cl157–Si154–O158": 25}, "stiff_vibrations_per_cm": [1647, 2258, 3280, 3810], "bonded_neighbours_Å": {"Si154": "H155 1.47, O114 1.66, O128 1.75, O121 1.96, Cl156 2.12, Al100 2.67", "Cl157": "none", "O158": "H160 0.96, H159 0.99", "H159": "O158 0.99"}, "bader_charges_e": {"Si154": 3.01, "Cl157": -0.76, "O158": -1.32, "H159": 0.66}, "gap_eV": {"r²SCAN+rVV10": 4.88, "HSE06-D3(BJ)": 5.47}, "dipole_e_Å": -0.52, "other_bonds_since_the_reactants": "O121–Si154 and O128–Si154 formed, and Al100–O128 parted"}, {"state": "intermediate 3", "is": "a minimum", "energy_eV": -0.76, "lengths_Å": {"H159–Cl157": 1.87, "Si154–O158": 1.87, "O158–H159": 1.03, "Si154–Cl157": 4.36}, "stiff_vibrations_per_cm": [1594, 2169, 2605, 3739], "bonded_neighbours_Å": {"Si154": "H155 1.48, O114 1.69, O158 1.87, O128 1.91, O121 1.93, Cl156 2.20, Al100 2.67", "Cl157": "none", "O158": "H160 0.97, H159 1.03, Si154 1.87", "H159": "O158 1.03"}, "bader_charges_e": {"Si154": 3.06, "Cl157": -0.75, "O158": -1.41, "H159": 0.66}, "gap_eV": {"r²SCAN+rVV10": 5.44, "HSE06-D3(BJ)": 6.21}, "dipole_e_Å": -0.3, "other_bonds_since_the_reactants": "O121–Si154 and O128–Si154 formed"}, {"state": "intermediate 4", "is": "a minimum", "energy_eV": -0.74, "lengths_Å": {"H159–Cl157": 1.85, "Si154–O158": 1.86, "O158–H159": 1.03, "Si154–Cl157": 4.34}, "other_bonds_since_the_reactants": "O121–Si154 and O128–Si154 formed"}, {"state": "saddle 3", "is": "a saddle", "energy_eV": -0.36, "lengths_Å": {"H159–Cl157": 1.33, "Si154–O158": 1.7, "O158–H159": 1.67, "Si154–Cl157": 4.54}, "angles_deg": {"O158–H159–Cl157": 159, "Si154–Cl157–H159": 3, "H159–O158–Si154": 145, "Cl157–Si154–O158": 17}, "stiff_vibrations_per_cm": [2240, 2274, 3779], "bonded_neighbours_Å": {"Si154": "H155 1.47, O114 1.63, O158 1.70, O121 2.24, Cl156 2.15", "Cl157": "H159 1.33", "O158": "H160 0.96, Si154 1.70", "H159": "Cl157 1.33"}, "bader_charges_e": {"Si154": 3.0, "Cl157": -0.46, "O158": -1.43, "H159": 0.43}, "gap_eV": {"r²SCAN+rVV10": 5.35, "HSE06-D3(BJ)": 6.07}, "dipole_e_Å": 0.22, "other_bonds_since_the_reactants": "O121–Si154 formed"}, {"state": "the path's end", "is": "a minimum", "energy_eV": -0.39, "lengths_Å": {"H159–Cl157": 1.31, "Si154–O158": 1.67, "O158–H159": 1.82, "Si154–Cl157": 4.58}, "stiff_vibrations_per_cm": [2317, 2539, 3791], "bonded_neighbours_Å": {"Si154": "H155 1.46, O114 1.60, O158 1.67, Cl156 2.09", "Cl157": "H159 1.31", "O158": "H160 0.96, Si154 1.67", "H159": "Cl157 1.31"}, "bader_charges_e": {"Si154": 3.0, "Cl157": -0.42, "O158": -1.45, "H159": 0.4}, "gap_eV": {"r²SCAN+rVV10": 5.17, "HSE06-D3(BJ)": 5.87}, "dipole_e_Å": 0.46}, {"state": "the surface after the step", "is": "a minimum", "lengths_Å": {"Si154–O158": 1.64}, "stiff_vibrations_per_cm": [2330, 3417], "bonded_neighbours_Å": {"Si154": "H155 1.46, O114 1.62, O158 1.64, Cl156 2.10", "O158": "H160 0.98, Si154 1.64"}, "bader_charges_e": {"Si154": 3.0, "O158": -1.48}, "gap_eV": {"r²SCAN+rVV10": 5.33, "HSE06-D3(BJ)": 6.08}, "band_edges_from_the_vacuum_eV": {"r²SCAN+rVV10": {"highest_filled": -6.41, "lowest_empty": -1.08}, "HSE06-D3(BJ)": {"highest_filled": -7.19, "lowest_empty": -1.1}}, "dipole_e_Å": 0.2}, {"state": "the leaving gas", "is": "a molecule of HCl", "lengths_Å": {"H159–Cl157": 1.28}, "stiff_vibrations_per_cm": [2975], "bonded_neighbours_Å": {"Cl157": "H159 1.28", "H159": "Cl157 1.28"}, "bader_charges_e": {"Cl157": -0.29, "H159": 0.29}, "homo_lumo_gap_eV": {"r²SCAN+rVV10": 7.8, "HSE06-D3(BJ)": 8.31}}]}, "structures": {"about": "Positions in Å of the reacting groups and the atoms that hold them, with the vacuum along +z. The slab is periodic in its plane, so two bonded atoms may be printed a cell apart. The minima and saddles are r²SCAN+rVV10's.", "the path's start": "Al100 1.80 5.25 11.22; O114 1.66 6.55 12.65; O121 0.73 4.38 12.65; O128 3.20 4.69 12.64; Si154 1.87 5.48 13.93; H155 1.91 4.21 14.69; Cl156 3.45 6.37 15.14; Cl157 0.28 6.34 15.19; O158 -2.57 5.00 14.91; H159 -1.71 5.45 14.78; H160 -2.66 4.90 15.86", "saddle 1": "Al100 1.74 5.27 11.13; O114 1.70 6.53 12.62; O121 0.79 4.35 12.53; O128 3.32 4.63 12.91; Si154 2.09 5.51 13.83; H155 1.48 4.61 14.79; Cl156 3.33 6.53 15.20; Cl157 -0.18 7.06 15.11; O158 -2.55 5.03 14.95; H159 -1.77 5.64 15.01; H160 -2.83 4.91 15.87", "saddle 2": "Al100 1.74 5.26 11.09; O114 1.66 6.48 12.60; O121 0.82 4.33 12.55; O128 3.35 4.65 12.82; Si154 2.02 5.33 13.74; H155 1.75 4.26 14.71; Cl156 2.91 6.58 15.20; Cl157 -2.91 6.82 15.23; O158 -0.48 5.04 15.13; H159 -1.24 5.63 15.36; H160 -0.03 4.88 15.97", "saddle 3": "Al100 1.82 5.23 11.31; O114 1.61 6.64 12.68; O121 0.68 4.40 12.68; O128 3.21 4.70 12.56; Si154 1.60 5.85 14.11; H155 1.97 4.57 14.72; Cl156 2.95 7.03 15.30; Cl157 -2.07 8.01 15.67; O158 0.14 6.22 14.88; H159 -0.96 7.43 15.23; H160 0.16 5.85 15.78", "the path's end": "Al100 1.82 5.21 11.38; O114 1.62 6.72 12.74; O121 0.66 4.38 12.65; O128 3.21 4.68 12.56; Si154 1.60 6.31 14.29; H155 2.01 5.00 14.79; Cl156 2.84 7.60 15.38; Cl157 -2.18 8.46 15.73; O158 0.08 6.60 14.92; H159 -1.06 7.99 15.22; H160 0.00 6.26 15.82"}, "run_times": ["search for the lowest product with the learned potential PET-MAD and D3(BJ), 2 runs (159 to 160 atoms): 534 to 612 s each on 16 vCPUs (AMD EPYC).", "first guesses at the step's saddles with the learned potential PET-MAD and D3(BJ), 2 runs (159 to 160 atoms): 675 to 775 s each on 16 vCPUs (AMD EPYC).", "relaxations with a learned potential, and not DFT, 3 runs (157 to 160 atoms): 19 to 62 s each on one shared H100.", "checks of the proposed structures with the learned potential PET-MAD and D3(BJ), 3 runs (159 to 160 atoms): 33 to 477 s each on 8 vCPUs (AMD EPYC, Intel Xeon).", "r²SCAN+rVV10 relaxation in VASP, with the learned potential PET-MAD choosing the steps (154 atoms): 700 s on 16 vCPUs (AMD EPYC).", "r²SCAN+rVV10 single point in VASP, after a rough start in RPBE, 27 runs (154 to 160 atoms): 174 to 606 s each on 32 vCPUs (AMD EPYC, Intel Xeon).", "r²SCAN+rVV10 relaxation of a molecule in VASP, with the learned potential PET-MAD choosing the steps, 3 runs (2 to 5 atoms): 92 to 131 s each on 8 vCPUs (AMD EPYC, Intel Xeon).", "r²SCAN+rVV10 single point of a molecule in VASP, after a rough start in RPBE, 3 runs (2 to 5 atoms): 86 to 113 s each on 8 vCPUs (AMD EPYC, Intel Xeon).", "r²SCAN+rVV10 relaxation in VASP, with the learned potential PET-MAD choosing the steps, 17 runs (157 to 160 atoms): 303 to 1,714 s each on 32 vCPUs (AMD EPYC, Intel Xeon).", "relaxations with the learned potential PET-MAD and D3(BJ), 2 runs (157 to 158 atoms): 133 to 157 s each on 16 vCPUs (Intel Xeon).", "search for the step's paths with the learned potential PET-MAD and D3(BJ) (160 atoms): 9,998 s on 16 vCPUs (Intel Xeon).", "searches for saddles and their ends with a learned potential, and not DFT, 3 runs (160 atoms): 55 to 595 s each on one shared H100.", "turning groups about their bonds, with no energies: 5 s on 4 vCPUs (AMD EPYC).", "r²SCAN+rVV10 search for saddles and their ends in VASP, with the learned potential PET-MAD choosing the steps (160 atoms): 12,614 s on 32 vCPUs (Intel Xeon).", "rev-vdW-DF2 single point in VASP, after a rough start in RPBE, 9 runs (157 to 160 atoms): 128 to 452 s each on 16 vCPUs (AMD EPYC, Intel Xeon).", "RPBE single point in VASP, after a rough start in RPBE, 9 runs (157 to 160 atoms): 120 to 333 s each on 16 vCPUs (AMD EPYC, Intel Xeon).", "HSE06-D3(BJ) single point in VASP, after a rough start in RPBE, 9 runs (157 to 160 atoms): 516 to 1,591 s each on 32 vCPUs (AMD EPYC, Intel Xeon).", "rev-vdW-DF2 single point of a molecule in VASP, after a rough start in RPBE, 2 runs (2 to 3 atoms): 31 to 39 s each on 8 vCPUs (AMD EPYC).", "RPBE single point of a molecule in VASP, after a rough start in RPBE, 2 runs (2 to 3 atoms): 17 to 22 s each on 8 vCPUs (AMD EPYC).", "HSE06-D3(BJ) single point of a molecule in VASP, after a rough start in RPBE, 2 runs (2 to 3 atoms): 25 s each on 8 vCPUs (AMD EPYC).", "r²SCAN+rVV10 force constants by finite differences in VASP, 8 runs (157 to 160 atoms): 2,796 to 6,620 s each on 32 vCPUs (AMD EPYC, Intel Xeon).", "r²SCAN+rVV10 force constants by finite differences in VASP, 2 runs (2 to 3 atoms): 363 to 399 s each on 8 vCPUs (AMD EPYC)."]}